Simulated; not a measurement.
{"material": "amorphous P₀.₈Si₀.₂O₂.₄ on GaN", "family": "amorphous insulators on GaN and silicon carbide", "design": {"channel": "GaN", "host": "P", "guest": "Si", "share": 0.2, "nitrogen": 0}, "what": "one cell of amorphous P₀.₈Si₀.₂O₂.₄", "formula": "O84P28Si7", "method": "Quenched from the melt with the learned potential PET-MAD, which also gave the vibrations, and relaxed with its cell in r²SCAN (our DFT code). The gap with vibrations is from one snapshot, so its difference from the gap at rest is noisy. A gap is at Γ. It passes over one filled level for every 20 anions, and up to as many empty ones that are spread over fewer than ten atoms. The optical permittivity is from r²SCAN in VASP.", "check_against_measurements": {"summary": "Barriers for holes were compared with 18 photoemission values from three groups, mostly of simple oxides on GaN. A change of insulator within one group's values was 0.63 eV off, against 1.03 eV for predicting no change, but among the metal oxides alone it was hardly better than predicting no change. Barriers for electrons failed the same check (1.6 eV off, no better than no change), and oxynitrides, the interface's own dipole and the other properties are unchecked.", "properties": {"barrier for holes": {"bar": "missed, with an error in a change of 0.63 eV, where 0.5 was allowed and predicting no change gives 1.03", "least_change_taken_as_resolved": "0.65 eV"}}, "failed": {"barrier for electrons": "an error in a change of 1.63 eV, against a bar of 0.50 and 1.60 for predicting no change"}}, "known_limit": "Against 12 measured cases on GaN and SiC, ten of this method's conduction edges were within about 0.8 eV, as often high as low. MgO's was about 3 eV too low, and that of an oxide of Al and Ti 1.5 eV too high. So a change in the barrier for electrons between insulators was no better than predicting none.", "caveats": ["By our own rule, a cell is partly crystallised if its cations' strongest Bragg peak is over half a perfect crystal's. Glassy ones have 0.15 to 0.4 of it, and some lie between.", "The hybrid's gaps of these glasses can miss those of real films by about 2 eV either way. Silica's is 9.9 eV against a measured 8.9 (Afanas'ev and Stesmans, 2000), and MgO's barriers on GaN are 2.3 eV for holes and 0.1 for electrons, against a measured 1.2 and 2.8 (Supardan and colleagues, 2019)."], "quench_ps": 13.8, "partly_crystallised": false, "density_g_cm3": 1.948, "optical_permittivity_zz": 1.984, "gap_ev": {"r2scan": 5.855, "hse06": 6.957, "dielectric_dependent_pbe0": 10.423, "dielectric_dependent_pbe0_with_vibrations": 9.66}, "cations": {"P": {"anions_around": 4.0, "median_bond_angstrom": 1.58}, "Si": {"anions_around": 4.143, "median_bond_angstrom": 1.627}}, "largest_force_left_ev_angstrom": 0.05, "structure_from_learned_potential": {"lattice_angstrom": [[13.036, 0.0, 0.0], [0.0, 13.036, 0.0], [0.0, 0.0, 13.036]], "sites_fractional": [["O", 0.8377, 0.6929, 0.4217], ["P", 0.2371, 0.2387, 0.3421], ["O", 0.7449, 0.9021, 0.8959], ["P", 0.3768, 0.3447, 0.1847], ["O", 0.249, 0.3054, 0.4297], ["O", 0.6221, 0.439, 0.5915], ["O", 0.6408, 0.8522, 0.7384], ["O", 0.3779, 0.9314, 0.77], ["O", 0.2895, 0.8573, 0.9243], ["P", 0.0957, 0.8113, 0.7896], ["O", 0.0553, 0.1662, 0.4887], ["P", 0.2914, 0.7753, 0.021], ["O", 0.5547, 0.9744, 0.0413], ["O", 0.1967, 0.2251, 0.0632], ["Si", 0.1054, 0.3444, 0.8512], ["P", 0.7288, 0.829, 0.8015], ["O", 0.0896, 0.7624, 0.1982], ["P", 0.1613, 0.3992, 0.6345], ["O", 0.905, 0.7302, 0.9318], ["Si", 0.4781, 0.1628, 0.603], ["O", 0.65, 0.7891, 0.1573], ["O", 0.9206, 0.9856, 0.9633], ["O", 0.3336, 0.744, 0.7732], ["O", 0.6068, 0.1431, 0.1381], ["O", 0.7966, 0.3608, 0.8305], ["O", 0.7307, 0.7173, 0.8477], ["Si", 0.0448, 0.974, 0.9587], ["O", 0.8923, 0.0545, 0.6955], ["O", 0.1289, 0.2135, 0.2864], ["O", 0.4583, 0.2632, 0.1394], ["O", 0.3086, 0.3743, 0.0881], ["O", 0.2057, 0.0724, 0.1757], ["Si", 0.4004, 0.3838, 0.6219], ["O", 0.2812, 0.4114, 0.6308], ["O", 0.1708, 0.3767, 0.954], ["O", 0.8618, 0.2774, 0.0002], ["O", 0.0899, 0.0292, 0.8537], ["O", 0.9832, 0.3633, 0.8703], ["P", 0.6761, 0.3765, 0.8479], ["O", 0.6726, 0.1308, 0.4117], ["O", 0.6636, 0.9746, 0.2063], ["O", 0.8376, 0.8435, 0.7429], ["O", 0.1764, 0.7299, 0.0176], ["P", 0.246, 0.6437, 0.7488], ["P", 0.1897, 0.1026, 0.0587], ["O", 0.6287, 0.2871, 0.7761], ["P", 0.6221, 0.8686, 0.2504], ["P", 0.6696, 0.1797, 0.7374], ["O", 0.2545, 0.1167, 0.3549], ["O", 0.6892, 0.1027, 0.8149], ["O", 0.4097, 0.0659, 0.6433], ["O", 0.4172, 0.4303, 0.2414], ["O", 0.2583, 0.8465, 0.1151], ["P", 0.5047, 0.1688, 0.2016], ["O", 0.9056, 0.6643, 0.6924], ["O", 0.2692, 0.0883, 0.7706], ["P", 0.7609, 0.7627, 0.1181], ["P", 0.9088, 0.7738, 0.676], ["O", 0.9129, 0.8443, 0.374], ["O", 0.8969, 0.1991, 0.8254], ["O", 0.4896, 0.1626, 0.4777], ["O", 0.0803, 0.014, 0.314], ["P", 0.6326, 0.0291, 0.0983], ["P", 0.066, 0.1925, 0.5956], ["O", 0.0347, 0.7149, 0.4774], ["P", 0.8164, 0.6614, 0.9212], ["P", 0.9351, 0.7601, 0.4621], ["O", 0.47, 0.4463, 0.7061], ["O", 0.1959, 0.8773, 0.7565], ["O", 0.7493, 0.6801, 0.0391], ["O", 0.6376, 0.3789, 0.9513], ["O", 0.1366, 0.4121, 0.7526], ["O", 0.0216, 0.8253, 0.698], ["O", 0.2734, 0.5651, 0.823], ["O", 0.3058, 0.2668, 0.2459], ["P", 0.1364, 0.8083, 0.1091], ["P", 0.5859, 0.1998, 0.4129], ["O", 0.8215, 0.7284, 0.2145], ["O", 0.5693, 0.6136, 0.6722], ["O", 0.0799, 0.899, 0.0597], ["O", 0.0997, 0.4591, 0.5652], ["O", 0.5954, 0.4972, 0.4028], ["P", 0.8829, 0.3013, 0.8942], ["O", 0.7734, 0.2124, 0.6767], ["P", 0.5752, 0.504, 0.6865], ["P", 0.3828, 0.0568, 0.7616], ["O", 0.9612, 0.2346, 0.6493], ["P", 0.303, 0.8496, 0.8068], ["O", 0.6502, 0.4716, 0.7768], ["P", 0.8807, 0.1638, 0.7097], ["O", 0.7401, 0.041, 0.0456], ["O", 0.4581, 0.1031, 0.8284], ["O", 0.8898, 0.8158, 0.564], ["O", 0.4514, 0.4118, 0.5095], ["P", 0.1543, 0.0903, 0.2845], ["O", 0.813, 0.8616, 0.0821], ["O", 0.5948, 0.1572, 0.6471], ["Si", 0.8145, 0.7774, 0.3307], ["O", 0.8119, 0.5511, 0.9072], ["O", 0.1024, 0.1053, 0.6698], ["O", 0.6095, 0.3096, 0.459], ["O", 0.4385, 0.082, 0.2208], ["O", 0.1384, 0.7031, 0.8021], ["O", 0.5169, 0.8637, 0.283], ["O", 0.0536, 0.8552, 0.886], ["P", 0.5685, 0.4241, 0.481], ["O", 0.1492, 0.2767, 0.6232], ["O", 0.3326, 0.2693, 0.9225], ["P", 0.26, 0.3074, 0.9973], ["O", 0.0761, 0.0811, 0.0332], ["O", 0.7071, 0.841, 0.3319], ["O", 0.3813, 0.7114, 0.0196], ["Si", 0.1476, 0.1119, 0.7869], ["O", 0.1282, 0.2247, 0.8319], ["O", 0.5418, 0.2288, 0.3023], ["Si", 0.8082, 0.9498, 0.9898], ["O", 0.2331, 0.6441, 0.6382], ["O", 0.4177, 0.263, 0.6398], ["O", 0.2654, 0.0545, 0.9921]]}, "structure_after_r2scan": {"lattice_angstrom": [[12.47, 0.675, -0.023], [0.675, 12.781, 0.795], [-0.023, 0.795, 12.966]], "sites_fractional": [["O", 0.8685, 0.6682, 0.4574], ["P", 0.2089, 0.2488, 0.3252], ["O", 0.7498, 0.8953, 0.9071], ["P", 0.3531, 0.3551, 0.1666], ["O", 0.216, 0.3193, 0.4029], ["O", 0.6049, 0.4633, 0.5621], ["O", 0.6272, 0.853, 0.7641], ["O", 0.3821, 0.9083, 0.7409], ["O", 0.3268, 0.8584, 0.9233], ["P", 0.1026, 0.7935, 0.8199], ["O", 0.0459, 0.1824, 0.4793], ["P", 0.3507, 0.7826, 0.036], ["O", 0.5322, 0.9884, 0.0584], ["O", 0.1816, 0.2328, 0.0507], ["Si", 0.0923, 0.3537, 0.8211], ["P", 0.7258, 0.8225, 0.8234], ["O", 0.1533, 0.765, 0.2273], ["P", 0.1311, 0.4205, 0.5984], ["O", 0.9295, 0.6926, 0.9393], ["Si", 0.4711, 0.1756, 0.592], ["O", 0.663, 0.7687, 0.1684], ["O", 0.9212, 0.9838, 0.973], ["O", 0.3542, 0.7161, 0.804], ["O", 0.6091, 0.1394, 0.1456], ["O", 0.7694, 0.3725, 0.8112], ["O", 0.7345, 0.7073, 0.8823], ["Si", 0.0518, 0.9755, 0.9665], ["O", 0.9039, 0.0584, 0.7073], ["O", 0.0993, 0.2301, 0.2671], ["O", 0.4522, 0.2738, 0.137], ["O", 0.2867, 0.384, 0.0618], ["O", 0.191, 0.0756, 0.181], ["Si", 0.3762, 0.4057, 0.5801], ["O", 0.2498, 0.4416, 0.5717], ["O", 0.1521, 0.3867, 0.9219], ["O", 0.8596, 0.2847, 0.9882], ["O", 0.0991, 0.0266, 0.8562], ["O", 0.963, 0.3751, 0.8336], ["P", 0.6425, 0.3879, 0.8264], ["O", 0.6969, 0.1403, 0.4289], ["O", 0.6569, 0.9509, 0.2189], ["O", 0.8324, 0.83, 0.7537], ["O", 0.24, 0.7277, 0.0476], ["P", 0.2643, 0.6205, 0.7894], ["P", 0.1823, 0.1075, 0.0586], ["O", 0.6025, 0.3019, 0.7584], ["P", 0.6165, 0.839, 0.2588], ["P", 0.6597, 0.1901, 0.7376], ["O", 0.2321, 0.1227, 0.3552], ["O", 0.6904, 0.1158, 0.8283], ["O", 0.4092, 0.0731, 0.6322], ["O", 0.3796, 0.4435, 0.2163], ["O", 0.3088, 0.8569, 0.1201], ["P", 0.5122, 0.1805, 0.2145], ["O", 0.9123, 0.6417, 0.721], ["O", 0.2828, 0.0778, 0.7789], ["P", 0.7831, 0.7381, 0.1399], ["P", 0.9142, 0.7548, 0.6989], ["O", 0.9097, 0.8319, 0.3861], ["O", 0.892, 0.2056, 0.8213], ["O", 0.4964, 0.184, 0.4685], ["O", 0.054, 0.03, 0.3205], ["P", 0.6218, 0.0232, 0.1101], ["P", 0.0618, 0.2059, 0.5836], ["O", 0.0667, 0.7165, 0.5004], ["P", 0.8343, 0.634, 0.9472], ["P", 0.9536, 0.7497, 0.4852], ["O", 0.4365, 0.4674, 0.6624], ["O", 0.1997, 0.8576, 0.7708], ["O", 0.7854, 0.6514, 0.0726], ["O", 0.6013, 0.3856, 0.9299], ["O", 0.1267, 0.427, 0.7191], ["O", 0.027, 0.7987, 0.7247], ["O", 0.3076, 0.529, 0.8596], ["O", 0.2846, 0.2722, 0.2294], ["P", 0.1903, 0.8101, 0.1284], ["P", 0.6027, 0.216, 0.4113], ["O", 0.8452, 0.7026, 0.2441], ["O", 0.5238, 0.6412, 0.6207], ["O", 0.1131, 0.897, 0.0668], ["O", 0.0457, 0.4805, 0.5351], ["O", 0.5873, 0.5213, 0.3643], ["P", 0.8697, 0.3115, 0.878], ["O", 0.7626, 0.2223, 0.6706], ["P", 0.54, 0.528, 0.6462], ["P", 0.3969, 0.0326, 0.7513], ["O", 0.952, 0.2458, 0.6398], ["P", 0.3199, 0.831, 0.8107], ["O", 0.611, 0.4916, 0.7481], ["P", 0.8791, 0.1708, 0.7099], ["O", 0.7314, 0.0259, 0.0527], ["O", 0.4831, 0.0478, 0.8196], ["O", 0.8979, 0.8033, 0.5812], ["O", 0.4381, 0.4324, 0.4698], ["P", 0.1307, 0.1015, 0.2839], ["O", 0.8318, 0.8374, 0.0923], ["O", 0.587, 0.1626, 0.6508], ["Si", 0.8248, 0.75, 0.3556], ["O", 0.8239, 0.5236, 0.94], ["O", 0.1152, 0.1135, 0.663], ["O", 0.6168, 0.328, 0.4464], ["O", 0.4505, 0.0992, 0.2634], ["O", 0.1589, 0.6821, 0.8525], ["O", 0.5047, 0.832, 0.2799], ["O", 0.0551, 0.8488, 0.9049], ["P", 0.5608, 0.4461, 0.4497], ["O", 0.1371, 0.2943, 0.5994], ["O", 0.3319, 0.2685, 0.9151], ["P", 0.2484, 0.3134, 0.9787], ["O", 0.0673, 0.0876, 0.0276], ["O", 0.6999, 0.7997, 0.3504], ["O", 0.4558, 0.7244, 0.0394], ["Si", 0.155, 0.1127, 0.7838], ["O", 0.1272, 0.2298, 0.8153], ["O", 0.565, 0.2475, 0.2932], ["Si", 0.8104, 0.9392, 0.9987], ["O", 0.236, 0.6347, 0.6797], ["O", 0.3978, 0.28, 0.6161], ["O", 0.2698, 0.0563, 0.0031]]}, "run_times": ["r²SCAN and HSE06 on the channel's crystal in our DFT code (4 atoms): 11 s on 16 vCPUs (Intel Xeon).", "melt, quench and vibrations of the glass with PET-MAD, 6 runs (119 atoms): 2,525 to 2,698 s each on 4 vCPUs (AMD EPYC).", "r²SCAN relaxation of the glass in our DFT code, 6 runs (119 atoms): 355 to 2,141 s each on 16 vCPUs (AMD EPYC, Intel Xeon).", "levels of the glass in our DFT code, once with HSE06 and twice with dielectric-dependent PBE0, 6 runs (119 atoms): 327 to 801 s each on 16 vCPUs (AMD EPYC, Intel Xeon).", "melt and quench of the insulator on the channel with PET-MAD, 10 runs (296 atoms): 1,515 to 5,559 s each on 16 vCPUs (AMD EPYC).", "r²SCAN relaxation of the stack in our DFT code, 10 runs (386 atoms): 721 to 1,367 s each on 16 vCPUs (AMD EPYC, Intel Xeon)."]}